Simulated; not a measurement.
{"series": "Exchange of hydroxide, oxide or water for C₃H₄O₄, to give M(IV) with 2 × malonate, at a net charge of −1", "what_changes": "the element M", "about": "These values are gathered from the members' own records, and the series may have further members that aren't given here. A pair of members is compared in the methods that have both. The methods disagree on it if two put it in opposite orders, each by more than any stated margin, and it's otherwise too close to tell if one is within that margin. Signs are counted likewise. A percentage is null where the mean size is within the margin. Agreement between methods doesn't show that they're right.", "quantities": [{"quantity": "log₁₀ K of exchange, with 12 outer waters", "methods_and_checks": ["Single points in def2-TZVPD and SMD water, with any CCSD(T) in a local approximation (DLPNO) and near its basis limit, on B3LYP-D4's structures and vibrations of the lowest forms that a learned potential proposed, at 25 °C. Any CCSD(T) has ωB97M-V's outer waters. All methods share their arrangements, which scatter by about 6 kJ/mol a solute, so small differences between members may be chance. We found too few measured constants of this sort to check it. As a rough guide, this is the check of our binding constants. Against 553 binding constants that were measured, or follow from measured constants, ωB97M-V's values with 12 outer waters were 2.5 powers of ten off on average (50% of their mean size), with a mean error of +1.8."], "members": [{"member": "Si", "note": "[Si(C₃H₂O₄)(OH)₃]⁻ + C₃H₄O₄ ⇌ [Si(C₃H₂O₄)₂(OH)(H₂O)]⁻ + H₂O.", "ωB97M-V": 2.9, "PBE0-D3(BJ)": 1.7, "r²SCAN-D4": 1.2, "CCSD(T)": 2.0}, {"member": "Ge", "note": "[Ge(C₃H₂O₄)(OH)₃(H₂O)]⁻ + C₃H₄O₄ ⇌ [Ge(C₃H₂O₄)₂(OH)(H₂O)]⁻ + 2 H₂O.", "ωB97M-V": 6.2, "PBE0-D3(BJ)": 6.6, "r²SCAN-D4": 4.8}], "agreement": {"margin": 0.5, "all methods": {"on_each_member's_sign": {"agree": 2, "disagree": 0}, "on_each_pair's_order": {"agree": 1, "disagree": 0}}, "PBE0-D3(BJ) against ωB97M-V": {"on_each_member's_sign": {"agree": 2, "disagree": 0}, "on_each_pair's_order": {"agree": 1, "disagree": 0}, "mean_difference": -0.4, "mean_absolute_difference_as_percent_of_the_mean_size": 17.6, "mean_absolute_difference_in_changes_between_members_as_percent_of_their_mean_size": 48.5}, "r²SCAN-D4 against ωB97M-V": {"on_each_member's_sign": {"agree": 2, "disagree": 0}, "on_each_pair's_order": {"agree": 1, "disagree": 0}, "mean_difference": -1.55, "mean_absolute_difference_as_percent_of_the_mean_size": 34.1, "mean_absolute_difference_in_changes_between_members_as_percent_of_their_mean_size": 9.1}}}, {"quantity": "log₁₀ K of exchange, with no outer waters", "methods_and_checks": ["Single points in def2-TZVPD and SMD water, with any CCSD(T) in a local approximation (DLPNO) and near its basis limit, on B3LYP-D4's structures and vibrations of the lowest forms that a learned potential proposed, at 25 °C. Each species' form was chosen by ωB97M-V, allowing for outer waters, and so needn't be its lowest without them, or in another method. We found too few measured constants of this sort to check it. As a rough guide, this is the check of our binding constants. Against 553 binding constants that were measured, or follow from measured constants, ωB97M-V's values with no outer waters were 9.3 powers of ten off on average (185% of their mean size), with a mean error of +9.3."], "members": [{"member": "Si", "note": "[Si(C₃H₂O₄)(OH)₃]⁻ + C₃H₄O₄ ⇌ [Si(C₃H₂O₄)₂(OH)(H₂O)]⁻ + H₂O.", "ωB97M-V": 0.2, "PBE0-D3(BJ)": -0.2, "r²SCAN-D4": 0.0, "LC-ωPBE-D3(BJ)": 0.8, "CCSD(T)": -0.7}, {"member": "Ge", "note": "[Ge(C₃H₂O₄)(OH)₃(H₂O)]⁻ + C₃H₄O₄ ⇌ [Ge(C₃H₂O₄)₂(OH)(H₂O)]⁻ + 2 H₂O.", "ωB97M-V": 5.9, "PBE0-D3(BJ)": 6.5, "r²SCAN-D4": 6.1, "LC-ωPBE-D3(BJ)": 7.0}], "agreement": {"margin": 0.5, "all methods": {"on_each_member's_sign": {"agree": 1, "disagree": 1}, "on_each_pair's_order": {"agree": 1, "disagree": 0}}, "PBE0-D3(BJ) against ωB97M-V": {"on_each_member's_sign": {"agree": 1, "disagree": 0, "too_close_to_tell": 1}, "on_each_pair's_order": {"agree": 1, "disagree": 0}, "mean_difference": 0.1, "mean_absolute_difference_as_percent_of_the_mean_size": 16.4, "mean_absolute_difference_in_changes_between_members_as_percent_of_their_mean_size": 17.5}, "r²SCAN-D4 against ωB97M-V": {"on_each_member's_sign": {"agree": 1, "disagree": 0, "too_close_to_tell": 1}, "on_each_pair's_order": {"agree": 1, "disagree": 0}, "mean_difference": 0.0, "mean_absolute_difference_as_percent_of_the_mean_size": 6.6, "mean_absolute_difference_in_changes_between_members_as_percent_of_their_mean_size": 7.0}, "LC-ωPBE-D3(BJ) against ωB97M-V": {"on_each_member's_sign": {"agree": 1, "disagree": 0, "too_close_to_tell": 1}, "on_each_pair's_order": {"agree": 1, "disagree": 0}, "mean_difference": 0.85, "mean_absolute_difference_as_percent_of_the_mean_size": 27.9, "mean_absolute_difference_in_changes_between_members_as_percent_of_their_mean_size": 8.8}}}, {"quantity": "the product's shortest bond from the centre to that ligand, in Å", "methods_and_checks": ["B3LYP-D4 in C-PCM water, with no outer waters. Each species' form was chosen by ωB97M-V, allowing for outer waters, and so needn't be its lowest without them, or in another method."], "members": [{"member": "Si", "note": "In [Si(C₃H₂O₄)₂(OH)(H₂O)]⁻.", "B3LYP-D4": 1.768}, {"member": "Ge", "note": "In [Ge(C₃H₂O₄)₂(OH)(H₂O)]⁻.", "B3LYP-D4": 1.893}]}]}